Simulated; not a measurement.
{"material": "amorphous SiO₂/largely crystalline HfO₂ with an oxide layer of 75% V and 25% Tc", "family": "dipole layers between amorphous silica and largely crystalline hafnia", "design": {"dopant": "Tc", "codopant": "V", "share": 75}, "added_cations_1e14_per_cm2": {"Tc": 1.81, "V": 5.44}, "method": "Learned potentials made this structure. NEP89 quenched the two films, and PET-MAD relaxed them, and then, with every mass set to 25 u, melted the middle of the stack at 5000 K, held it at 3200 K for 4.5 ps, cooled it to 1400 K in 9 ps and then to 100 K, and relaxed it. r²SCAN at 500 eV (PAW, Γ point, dipole correction) then relaxed it for up to 12 steps, towards 0.12 eV/Å. Atoms tagged 0 stayed where the potentials put them, and those tagged 2 moved as one body. The undoped stacks' and crystalline oxides' values were calculated beforehand in the DFT code, with the same PAW files. A threshold shift is the vacuum step of a blank, which is the same stack with a layer of HfO₂, less this stack's. In trials with Tc alone, no chain of bonds joined the silica to the hafnia in 8 of 11 cells. The shift of such a cell is that of two separate faces with the oxide between them, and not of a bonded gate stack.", "check_against_measurements": "This method missed its check: for six elements, differences between mean shifts were 0.32 V off, where 0.25 was allowed and predicting no change gives 0.44. That supports a large change's direction, and not its size. The other quantities are unchecked. No measured shift was compared for Tc. No measured shift was compared for V.", "limits": "There is no silicon channel, gate metal or fixed charge, and the layer was put at the interface by hand. The potentials have no explicit long-range electrostatics. PET-MAD's energies favour large dipoles more than r²SCAN's do, so it probably exaggerates differences between layers. The slab's free faces can set its gap. The melt's height is fixed by an assumed volume for each oxide, which the added thickness mostly repeats.", "note": "This is one small glass. Its step scatters from glass to glass by 0.6 to 1.2 V, depending on the layer, so only the mean of many is a prediction. A state's shares are as the DFT code divides it among the atoms, and another division would give other shares.", "zero_of_the_shifts": "The blank only adds HfO₂ to HfO₂, which should shift nothing, yet its vacuum step lies 0.26 ± 0.05 V from that of the stack with no layer, for an unknown cause. So the zero of these shifts is unsure by about that much, and those from the blank were mostly more negative than the measured ones. This layer's mean shift is negative from the blank and positive from the stack with no layer, so the calculation doesn't show which way it moves a threshold.", "r2SCAN": {"vacuum_step_hafnia_less_silica_eV": -0.754, "slab_gap_eV": 1.566, "highest_filled_state_shares": {"O": 0.95, "Si": 0.0, "Hf": 0.05, "V": 0.0, "Tc": 0.0}, "lowest_empty_state_shares": {"O": 0.45, "Si": 0.01, "Hf": 0.01, "V": 0.08, "Tc": 0.45}, "threshold_shift_V": -1.249, "largest_force_left_eV_per_angstrom": 0.072, "dopants": {"Tc": {"effective_coordination_number": 4.14, "oxygen_bond_angstrom": 1.74, "share_of_its_oxygens_on_Si": 0.22, "share_of_its_oxygens_on_Hf": 0.33}, "V": {"effective_coordination_number": 3.81, "oxygen_bond_angstrom": 1.734, "share_of_its_oxygens_on_Si": 0.16, "share_of_its_oxygens_on_Hf": 0.64}}, "Si_O_Si_bridges": 45, "oxygens_on_one_Si": 6, "O_O_bonds": 0}, "structure_from_the_learned_potentials": {"cell_angstrom": [10.5, 10.5, 31.0], "elements": "O O Si O Si Si Si O O O O Si O O O O O O O Si O Si O Si O Si Si O O Si O Si O O O O O Si O O Si O Si Si O O Si O O O O Si Si O O O Si O Si O O O O O O O O Si O Si Si O Hf O O Hf O Hf O O Hf O Hf O O O O O Hf Hf O O Hf O O O O Hf O O Hf O O O O O O O Hf Hf O O O O Hf O Hf O Hf Hf O O Hf Hf Hf O O Hf O O Hf O Hf O O O O Hf O Hf O O O O O O O V O O V O V V V O O Tc O O O O O O O O V O O O O O O Tc", "tags": "011100011011011010010101011011011011110001000101111110110001100010011101221111111222212112211211212112111122122121222221122211212222211122112121111111111111111111111111111111", "positions_angstrom": [[1.367, 3.552, 9.104], [1.772, 4.06, 11.865], [6.78, 5.041, 9.66], [0.0, 1.006, 16.472], [2.68, 0.043, 7.309], [1.785, 3.06, 7.608], [7.221, 2.867, 5.992], [6.592, 0.349, 14.005], [8.741, 8.511, 10.663], [1.906, 1.447, 7.541], [6.299, 8.69, 11.267], [3.901, 6.411, 13.543], [5.672, 4.278, 8.696], [0.839, 8.901, 13.892], [5.124, 7.205, 12.883], [3.459, 10.0, 8.655], [3.079, 2.088, 10.723], [0.466, 3.497, 6.682], [2.461, 7.602, 8.634], [2.755, 3.961, 13.206], [6.526, 1.433, 5.591], [0.954, 7.476, 13.095], [8.234, 2.994, 7.345], [7.478, 9.519, 10.623], [9.153, 5.465, 6.615], [5.331, 7.432, 11.303], [10.224, 1.336, 12.141], [6.089, 9.77, 6.825], [7.446, 0.408, 11.468], [6.401, 1.052, 12.537], [8.081, 5.749, 8.933], [10.276, 8.971, 10.81], [0.557, 1.953, 10.927], [5.876, 3.805, 6.205], [6.455, 6.909, 20.08], [0.548, 7.788, 11.566], [5.949, 6.141, 10.539], [1.715, 3.001, 10.606], [10.291, 7.312, 7.928], [7.688, 7.738, 7.403], [4.943, 3.433, 7.516], [0.392, 1.131, 13.63], [8.811, 6.591, 7.736], [9.366, 3.856, 6.462], [3.839, 0.305, 6.161], [3.908, 8.01, 10.723], [5.399, 0.698, 6.558], [2.488, 0.054, 12.56], [8.375, 4.759, 13.028], [6.583, 2.649, 12.721], [2.476, 7.012, 13.077], [9.398, 5.222, 14.2], [7.866, 3.487, 12.163], [5.242, 8.067, 8.615], [7.465, 3.976, 10.683], [10.031, 3.896, 14.924], [3.756, 8.474, 9.186], [8.5, 3.417, 5.073], [6.584, 8.789, 7.993], [4.915, 0.742, 12.018], [10.489, 6.316, 13.703], [1.533, 9.385, 7.012], [3.312, 3.668, 7.306], [7.314, 9.8, 9.042], [4.757, 1.593, 16.038], [0.505, 9.265, 9.405], [5.182, 1.82, 7.748], [1.474, 10.395, 13.832], [9.028, 2.374, 12.31], [3.428, 1.316, 12.124], [1.046, 8.33, 8.191], [10.074, 10.302, 11.69], [8.384, 9.661, 24.393], [4.886, 0.597, 25.92], [5.014, 6.847, 22.03], [3.305, 8.093, 21.811], [9.476, 4.339, 20.029], [0.682, 3.791, 18.727], [1.442, 9.085, 22.258], [2.472, 6.447, 17.215], [2.025, 7.521, 18.896], [10.132, 5.529, 24.111], [1.38, 4.41, 24.397], [3.134, 0.273, 24.108], [3.132, 5.521, 24.102], [8.861, 8.816, 15.685], [10.134, 0.278, 24.1], [6.646, 7.319, 16.524], [2.967, 3.049, 21.523], [6.634, 6.997, 25.493], [1.382, 0.595, 25.921], [9.483, 3.238, 17.61], [3.985, 2.794, 17.883], [1.38, 3.037, 25.871], [7.954, 5.247, 18.187], [0.298, 7.936, 19.883], [4.879, 3.039, 25.875], [10.051, 8.799, 21.593], [3.132, 2.995, 23.915], [3.192, 9.05, 20.033], [6.769, 3.033, 21.865], [8.381, 5.849, 25.927], [1.356, 4.138, 22.323], [4.835, 4.037, 22.111], [4.807, 1.231, 18.736], [7.921, 1.726, 19.197], [10.133, 8.252, 23.914], [6.633, 8.25, 23.91], [4.892, 5.531, 20.445], [10.134, 6.999, 25.499], [4.883, 5.848, 25.916], [3.02, 6.532, 20.46], [10.134, 3.002, 23.913], [6.288, 3.262, 17.71], [3.134, 6.994, 25.49], [3.133, 8.246, 23.906], [10.135, 1.745, 25.495], [6.635, 0.278, 24.103], [6.634, 1.743, 25.498], [4.72, 0.073, 20.266], [8.258, 9.511, 22.343], [8.384, 0.596, 25.921], [1.383, 9.66, 24.392], [3.134, 1.744, 25.499], [10.05, 3.331, 21.726], [6.198, 1.29, 21.236], [8.383, 8.291, 25.866], [6.738, 8.169, 21.709], [4.882, 8.289, 25.864], [8.385, 3.037, 25.868], [4.883, 4.406, 24.396], [6.634, 5.525, 24.105], [8.384, 4.412, 24.398], [1.079, 2.695, 20.332], [6.766, 9.67, 20.245], [6.587, 4.1, 20.13], [1.386, 8.289, 25.865], [4.885, 9.66, 24.392], [4.912, 9.369, 22.159], [9.348, 6.41, 19.446], [1.385, 5.848, 25.922], [4.951, 6.01, 18.429], [6.628, 2.999, 23.917], [3.927, 6.418, 15.139], [9.949, 6.909, 17.309], [8.357, 4.297, 22.353], [5.153, 8.664, 18.382], [9.606, 2.514, 16.005], [1.517, 9.217, 17.63], [8.737, 7.234, 21.234], [7.541, 3.663, 18.648], [0.82, 5.707, 19.08], [7.975, 0.593, 20.441], [1.534, 0.222, 16.875], [3.015, 5.209, 16.131], [8.6, 1.853, 21.688], [6.817, 10.404, 16.85], [8.469, 7.417, 16.492], [3.687, 3.77, 19.717], [2.104, 3.803, 17.334], [8.473, 6.016, 15.282], [8.145, 2.09, 15.611], [8.025, 7.778, 18.353], [3.441, 1.226, 21.311], [2.412, 1.306, 17.768], [4.027, 4.914, 12.906], [6.045, 7.334, 18.302], [9.498, 10.311, 20.294], [2.222, 0.136, 15.252], [4.715, 9.406, 15.516], [4.36, 4.289, 16.474], [3.247, 2.415, 13.31], [2.178, 4.488, 14.638], [5.727, 0.226, 15.629]]}, "structure_after_r2SCAN": {"cell_angstrom": [10.5, 10.5, 31.0], "elements": "O O Si O Si Si Si O O O O Si O O O O O O O Si O Si O Si O Si Si O O Si O Si O O O O O Si O O Si O Si Si O O Si O O O O Si Si O O O Si O Si O O O O O O O O Si O Si Si O Hf O O Hf O Hf O O Hf O Hf O O O O O Hf Hf O O Hf O O O O Hf O O Hf O O O O O O O Hf Hf O O O O Hf O Hf O Hf Hf O O Hf Hf Hf O O Hf O O Hf O Hf O O O O Hf O Hf O O O O O O O V O O V O V V V O O Tc O O O O O O O O V O O O O O O Tc", "tags": "011100011011011010010101011011011011110001000101111110110001100010011101221111111222212112211211212112111122122121222221122211212222211122112121111111111111111111111111111111", "positions_angstrom": [[1.367, 3.552, 9.104], [1.73, 3.934, 11.878], [6.789, 5.026, 9.659], [0.038, 1.007, 16.427], [2.68, 0.043, 7.309], [1.785, 3.06, 7.608], [7.221, 2.867, 5.992], [6.521, 0.321, 13.965], [8.734, 8.459, 10.613], [1.906, 1.447, 7.541], [6.314, 8.642, 11.277], [3.863, 6.326, 13.503], [5.672, 4.278, 8.696], [0.832, 8.853, 13.833], [5.091, 7.138, 12.87], [3.459, 10.0, 8.655], [3.02, 1.998, 10.66], [0.466, 3.497, 6.682], [2.461, 7.602, 8.634], [2.752, 3.851, 13.188], [6.526, 1.433, 5.591], [0.929, 7.416, 13.061], [8.234, 2.994, 7.345], [7.48, 9.478, 10.616], [9.153, 5.465, 6.615], [5.324, 7.4, 11.303], [10.211, 1.284, 12.095], [6.089, 9.77, 6.825], [7.468, 0.359, 11.468], [6.386, 1.015, 12.485], [8.081, 5.749, 8.933], [10.262, 8.92, 10.792], [0.484, 1.892, 10.832], [5.876, 3.805, 6.205], [6.407, 6.918, 20.072], [0.52, 7.716, 11.527], [5.945, 6.112, 10.537], [1.67, 2.929, 10.583], [10.291, 7.312, 7.928], [7.688, 7.738, 7.403], [4.943, 3.433, 7.516], [0.456, 1.092, 13.542], [8.811, 6.591, 7.736], [9.366, 3.856, 6.462], [3.839, 0.305, 6.161], [3.914, 8.01, 10.719], [5.399, 0.698, 6.558], [2.525, -0.047, 12.487], [8.362, 4.716, 12.995], [6.571, 2.61, 12.666], [2.44, 6.928, 13.037], [9.376, 5.167, 14.179], [7.866, 3.441, 12.134], [5.242, 8.067, 8.615], [7.49, 3.941, 10.648], [10.037, 3.854, 14.89], [3.756, 8.474, 9.186], [8.5, 3.417, 5.073], [6.584, 8.789, 7.993], [4.933, 0.701, 11.883], [10.452, 6.277, 13.686], [1.533, 9.385, 7.012], [3.312, 3.668, 7.306], [7.314, 9.8, 9.042], [4.773, 1.597, 16.019], [0.505, 9.265, 9.405], [5.182, 1.82, 7.748], [1.5, 10.331, 13.756], [9.027, 2.328, 12.31], [3.435, 1.234, 12.044], [1.046, 8.33, 8.191], [10.058, 10.24, 11.68], [8.306, 9.667, 24.372], [4.808, 0.603, 25.9], [4.94, 6.863, 22.007], [3.224, 8.102, 21.793], [9.411, 4.34, 19.999], [0.61, 3.784, 18.715], [1.372, 9.107, 22.229], [2.41, 6.392, 17.182], [1.956, 7.508, 18.875], [10.053, 5.535, 24.091], [1.301, 4.416, 24.376], [3.056, 0.279, 24.088], [3.054, 5.527, 24.082], [8.746, 8.68, 15.564], [10.056, 0.284, 24.08], [6.578, 7.319, 16.511], [2.902, 3.065, 21.521], [6.556, 7.003, 25.473], [1.304, 0.601, 25.901], [9.427, 3.222, 17.574], [3.944, 2.774, 17.915], [1.301, 3.043, 25.85], [7.929, 5.274, 18.142], [0.25, 7.939, 19.869], [4.8, 3.045, 25.854], [9.99, 8.811, 21.571], [3.053, 3.001, 23.894], [3.145, 9.043, 20.004], [6.699, 3.043, 21.848], [8.303, 5.855, 25.907], [1.278, 4.157, 22.302], [4.772, 4.05, 22.091], [4.822, 1.244, 18.742], [7.87, 1.767, 19.219], [10.054, 8.258, 23.894], [6.554, 8.256, 23.89], [4.825, 5.556, 20.43], [10.055, 7.005, 25.479], [4.805, 5.854, 25.896], [2.933, 6.529, 20.452], [10.056, 3.008, 23.893], [6.286, 3.26, 17.677], [3.056, 7.0, 25.469], [3.055, 8.252, 23.885], [10.056, 1.751, 25.474], [6.556, 0.284, 24.083], [6.556, 1.749, 25.478], [4.664, 0.074, 20.264], [8.186, 9.525, 22.316], [8.306, 0.602, 25.9], [1.305, 9.666, 24.372], [3.055, 1.75, 25.478], [9.975, 3.337, 21.716], [6.152, 1.276, 21.25], [8.304, 8.297, 25.846], [6.673, 8.188, 21.7], [4.804, 8.295, 25.844], [8.307, 3.043, 25.848], [4.804, 4.412, 24.375], [6.556, 5.531, 24.084], [8.305, 4.418, 24.378], [1.02, 2.7, 20.318], [6.721, 9.676, 20.221], [6.524, 4.114, 20.097], [1.307, 8.295, 25.845], [4.806, 9.666, 24.372], [4.838, 9.381, 22.135], [9.279, 6.425, 19.432], [1.307, 5.854, 25.902], [4.859, 6.086, 18.422], [6.55, 3.005, 23.897], [3.881, 6.322, 15.097], [9.891, 7.0, 17.313], [8.283, 4.304, 22.322], [5.142, 8.735, 18.369], [9.596, 2.495, 15.986], [1.493, 9.18, 17.568], [8.677, 7.247, 21.213], [7.507, 3.682, 18.634], [0.745, 5.71, 19.012], [7.914, 0.604, 20.446], [1.552, 0.176, 16.8], [2.968, 5.15, 16.132], [8.54, 1.855, 21.7], [6.864, 10.439, 16.812], [8.388, 7.324, 16.458], [3.651, 3.782, 19.706], [2.039, 3.736, 17.331], [8.432, 5.899, 15.288], [8.149, 2.051, 15.553], [7.962, 7.778, 18.326], [3.381, 1.252, 21.276], [2.468, 1.22, 17.696], [3.99, 4.837, 12.852], [5.994, 7.375, 18.31], [9.433, 10.32, 20.276], [2.242, 0.064, 15.18], [4.724, 9.395, 15.573], [4.326, 4.289, 16.554], [3.29, 2.318, 13.246], [2.19, 4.349, 14.627], [5.729, 0.224, 15.628]]}, "run_times": ["melt and quench of 2 cells with the learned potential PET-MAD, 64 runs (174 atoms): 2,580 to 5,944 s each on 4 vCPUs (AMD EPYC, Intel Xeon).", "r²SCAN relaxation, 127 runs (174 atoms): 127 to 1,290 s each on 16 vCPUs (AMD EPYC, Intel Xeon).", "HSE06 single point, 4 runs (174 atoms): 1,443 to 2,003 s each on 16 vCPUs (Intel Xeon)."]}